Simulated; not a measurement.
{"formula": "Ti2AlGe3", "space_group": "Amm2", "property": "electric field gradients and quadrupole couplings", "method": {"name": "r²SCAN", "program": "dft", "known_error": "In our tests on 74 crystals, 83 quadrupole couplings of various elements lay typically 10% from the measured ones, and within 25% four times in five, though small ones can be far off."}, "notes": ["The gradients are for atoms at rest. Vzz is the tensor's principal value of largest size. A coupling is the size of eQVzz/h, for the isotope's tabulated quadrupole moment Q (Stone, IAEA, INDC(NDS)-0833, 2021). A site's number counts its element's sites in the structure's order."], "caution": "Some of these results are doubtful; see the notes after them.", "structure": {"cell": {"a": 3.672, "b": 3.675, "c": 14.073}, "sites": [["Ti", "2a", 0, 0, 0], ["Ti", "2b", 0.5, 0, 0.1983], ["Al", "2a", 0, 0, 0.3483], ["Ge", "2a", 0, 0, 0.6657], ["Ge", "2b", 0.5, 0, 0.5331], ["Ge", "2b", 0.5, 0, 0.8505]], "relaxed_in": "r²SCAN", "starting_structure": "a calculated one from the Materials Project"}, "values": {"sites": {"Ti1": {"Vzz_1e21_V_per_m2": 0.63, "asymmetry": 0.84, "isotope": "49Ti", "quadrupole_coupling_size_MHz": 3.75, "highest_NQR_line_MHz": 0.744}, "Ti2": {"Vzz_1e21_V_per_m2": 0.8, "asymmetry": 0.26, "isotope": "49Ti", "quadrupole_coupling_size_MHz": 4.79, "highest_NQR_line_MHz": 1.02}, "Al": {"Vzz_1e21_V_per_m2": -1.18, "asymmetry": 0.06, "Vzz_axis": "along c", "isotope": "27Al", "quadrupole_coupling_size_MHz": 4.19, "highest_NQR_line_MHz": 1.26}, "Ge1": {"Vzz_1e21_V_per_m2": 13.8, "asymmetry": 0.36, "isotope": "73Ge", "quadrupole_coupling_size_MHz": 65.6, "highest_NQR_line_MHz": 10.8}, "Ge2": {"Vzz_1e21_V_per_m2": 15.0, "asymmetry": 0.34, "isotope": "73Ge", "quadrupole_coupling_size_MHz": 71.2, "highest_NQR_line_MHz": 11.8}, "Ge3": {"Vzz_1e21_V_per_m2": 1.58, "asymmetry": 0.07, "isotope": "73Ge", "quadrupole_coupling_size_MHz": 7.49, "highest_NQR_line_MHz": 1.25}}}, "ground_state": {"method": "r²SCAN", "program": "dft", "energy_above_hull_meV_per_atom": 0, "magnetic_order": "none"}, "notes_on_the_results": {"notes": ["By Löwdin's projections, Al's p orbital along the axis of Vzz holds 0.82 electrons, and the two across it 0.66 each on average. These counts move charge from anions to cations, so they compare only between sites with like neighbours, and to about 0.03 electron. In our tests an imbalance of under 0.2 electron followed the gradient poorly.", "At Ti1, Ti2, Ge1, Ge2 and Ge3, a coarser mesh of k-points may change the gradient by up to a quarter, or by 0.04 × 10²¹ V/m² where it is small.", "Where the asymmetry is near 1, Vzz's sign and axis say little."]}, "run_times": {"this_property": ["r²SCAN single point with electric field gradients (6 atoms, 3,960 k-points): 25 s on 16 vCPUs (AMD EPYC).", "r²SCAN single point with electric field gradients (6 atoms, 1,944 k-points): 51 s on 4 vCPUs (AMD EPYC).", "r²SCAN single point (6 atoms, 896 k-points): 35 s on 4 vCPUs (AMD EPYC).", "Together these used 12 vCPU-minutes."]}}